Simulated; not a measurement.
{"formula": "Tl2RhS3", "space_group": "P2_1/m", "property": "relaxed structure and formation energy", "method": {"name": "r²SCAN", "program": "our DFT code", "known_error": "On compounds other than oxides and halides in our tests, it missed measured formation enthalpies by 0.06 eV per atom and volumes by 1.6% on average. Its competing phases and elements may have used any of our builds. Put on one zero, their energies agreed within 0.13 meV per atom in nine of ten, but about one magnetic run in fifty ended in another state."}, "notes": ["A learned potential took the relaxation's first steps, and DFT finished it. No distortion of lower symmetry was looked for, except any that an order of spins or orbitals brings, so the crystal may be unstable against one.", "The values with spin–orbit coupling rest on a further run, with no atom moved. All the others leave it out. In our tests on six compounds, our DFT code and VASP differed by 0.01 eV per atom on average in the coupling's effect on the formation energy.", "The hull is built from a list of measured and predicted phases of these elements, in the same method. Most of those were relaxed by a learned potential and then loosely by DFT, which in a few left the potential's cell as it was.", "In our tests the cohesive energies of 22 transition metals missed by 0.4 eV per atom on average, and a compound carries its elements' errors in proportion.", "Without spin–orbit coupling, which lowers free atoms of Tl, Pb, Bi and Po, the cohesive energy is too high.", "The states at the Fermi level are averaged over about 0.1 eV.", "A label such as Tl1 counts that element's sites, in the structure's order.", "The formation energy is relative to hcp Tl, fcc Rh and orthorhombic S₈.", "Our list of phases has no other structure of this formula, so none was compared."], "structure": {"cell": {"a": 7.211, "b": 3.725, "c": 9.863, "beta": 94.65}, "sites": [["Tl", "2e", 0.0793, 0.25, 0.1574], ["Tl", "2e", 0.7487, 0.25, 0.4976], ["Rh", "2e", 0.4225, 0.25, 0.848], ["S", "2e", 0.1351, 0.25, 0.7032], ["S", "2e", 0.4569, 0.25, 0.2739], ["S", "2e", 0.674, 0.25, 0.0188]], "relaxed_in": "r²SCAN", "before_relaxation": {"source": "a calculated one from the Open Quantum Materials Database", "space_group": "P2_1/m", "cell": {"a": 7.267, "b": 3.764, "c": 9.869, "beta": 94.67}, "sites": [["Tl", "2e", 0.076, 0.25, 0.1575], ["Tl", "2e", 0.7472, 0.25, 0.5002], ["Rh", "2e", 0.4238, 0.25, 0.8463], ["S", "2e", 0.1382, 0.25, 0.6998], ["S", "2e", 0.4562, 0.25, 0.2742], ["S", "2e", 0.6716, 0.25, 0.0206]]}}, "values": {"formation_energy_eV_per_atom": -0.441, "energy_above_hull_meV_per_atom": 61, "cohesive_energy_eV_per_atom": 3.52, "band_gap_eV": 0.0, "states_at_fermi_level_per_eV_per_atom": 0.37, "unenhanced_sommerfeld_coefficient_mJ_per_K2_per_mol_of_atoms": 0.87, "density_g_per_cm3": 7.64, "volume_Å3_per_atom": 22.01, "magnetic_order": "none", "formation_energy_with_spin_orbit_eV_per_atom": -0.406, "band_gap_with_spin_orbit_eV": 0.0, "states_at_fermi_level_with_spin_orbit_per_eV_per_atom": 0.37, "dimensions_of_bonding": 3, "is_polar": false, "nearest_neighbours_Å": {"Rh–S": 2.37, "Tl–S": 2.84}, "neighbours": {"Tl1": "6 S at 2.84 to 3.19 Å", "Tl2": "6 S (3 at 2.89 to 2.92 and 3 at 3.31 to 3.36 Å) and 2 Tl at 3.73 Å", "Rh": "6 S (1 at 2.37, 2 at 2.41 and 3 at 2.42 Å) [RhS₆ octahedron, angles 79 to 101°]", "S1": "1 Rh at 2.42 Å and 5 Tl (2 at 2.84, 2 at 2.89 and 1 at 3.31 Å)", "S2": "2 Rh at 2.42 Å (101° apart) and 4 Tl (1 at 2.87, 1 at 2.92 and 2 at 3.36 Å)", "S3": "3 Rh (1 at 2.37 and 2 at 2.41 Å) and 3 Tl (1 at 3.12 and 2 at 3.19 Å)"}, "shortest_distances_of_other_pairs_Å": {"Rh–Rh": 3.63, "Tl–Tl": 3.72, "Tl–Rh": 3.99}, "lowest_mixture_of_other_formulas": [{"formula": "RhS2", "space_group": "Pnma", "share_of_atoms": 0.5, "formation_energy_eV_per_atom": -0.568, "structure_is_by_analogy": true}, {"formula": "Tl2S", "space_group": "P3", "share_of_atoms": 0.5, "formation_energy_eV_per_atom": -0.436, "structure_is_from": "the Materials Project"}], "energy_above_that_mixture_meV_per_atom": 61}, "notes_on_the_results": {"notes": ["Through its 6 S, Tl1 shares edges with 7 Tl and 5 Rh, and corners with 3 Tl (Tl–S–Tl 155 to 162°) and 3 Rh. Through its 6 S, Tl2 shares edges with 9 Tl and 3 Rh, and corners with 3 Tl (Tl–S–Tl 155 to 162°) and 3 Rh. Through its 6 S, Rh shares edges with 8 Tl and 4 Rh, and corners with 6 Tl.", "The strongest bonds, judged by their lengths, form a three-dimensional network, which would be layers without the Tl–S bonds of 3.31 Å or more.", "No lower state came from starting with parallel or opposed spins."]}, "run_times": {"relaxation_and_ground_state": ["The learned potential PET-MAD, first guess at the structure, which DFT may not use (12 atoms): 17 s on 4 vCPUs (AMD EPYC).", "Our DFT code, r²SCAN single point, 5 runs (12 atoms): from 14 s (120 k-points, light settings) to 20 s (36 k-points, spin-polarised) on 4 vCPUs (Intel Xeon), summing to 86 s.", "Our DFT code, r²SCAN single point, 8 runs (spin-polarised, light settings): from 10 s (12 atoms, 120 k-points) to 17 s (24 atoms, 60 k-points) on 16 vCPUs (Intel Xeon), summing to 1.8 min.", "Our DFT code, r²SCAN relaxation, 2 runs (12 atoms): 16 s (140 k-points, 7 steps) and 21 s (336 k-points, 4 steps) on 16 vCPUs (Intel Xeon).", "Our DFT code, r²SCAN single point with band energies (12 atoms, 168 k-points, bands at 252 k-points): 16 s on 16 vCPUs (Intel Xeon).", "Our DFT code, r²SCAN single point with density of states (12 atoms, 72 k-points, 576-point k-mesh for the density of states): 14 s on 16 vCPUs (Intel Xeon).", "Our DFT code, r²SCAN+SOC single point with density of states (12 atoms, 72 k-points, 576-point k-mesh for the density of states): 34 s on 16 vCPUs (Intel Xeon).", "Together these used 62 vCPU-minutes."]}}